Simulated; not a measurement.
{"formula": "LiNbO3", "space_group": "R3c", "property": "the elastic constants, and the bulk, shear and Young's moduli", "method": {"name": "small strains, starting from the crystal as relaxed in LDA", "program": "our DFT code", "run_in": "LDA", "as_run": ["Our DFT code strained the relaxed crystal, in LDA."], "in_general": "The cell is strained slightly along each independent direction, its atoms are relaxed, and the elastic constants are read from the stresses, in the ground state's own method and magnetic order. The moduli are Hill's means for a dense polycrystal at 0 K. They say how a perfect crystal gives at first, and nothing of when it yields or breaks. Our DFT code, VASP or ABINIT gives the forces and stresses, and our own scripts fit the constants to them. Outside our DFT code they also relax the atoms, and they correct VASP's stress for its cutoff."}, "notes": ["Our DFT code strained the relaxed crystal, in LDA."], "values": {"bulk_modulus_in_GPa": 127, "shear_modulus_in_GPa": 75, "Young's_modulus_in_GPa": 188}, "structure": {"cell": {"a": 5.067, "c": 13.688}, "sites": [["Li", "6a", 0, 0, 0], ["Nb", "6a", 0, 0, 0.2164], ["O", "18b", 0.0427, 0.3456, 0.2817]], "relaxed_in": "LDA", "starting_structure": "a measured one from the Crystallography Open Database"}, "notes_on_the_results": {"notes": ["Elastic constants in GPa (atoms relaxed under strains of about 1%, x along a and y in the plane of a and b): C₁₁ = 219, C₁₂ = 68.1, C₁₃ = 80.3, C₃₃ = 255, C₄₄ = 73.0, C₁₄ = 3.6.", "A polycrystal, by Hill's mean: bulk modulus 127 GPa, shear modulus 75.1 GPa, Young's modulus 188 GPa, Poisson's ratio 0.25."]}, "run_times": {"this_calculation": ["Our DFT code, LDA relaxation in a fixed cell for the elastic constants, 5 runs (10 atoms, 6×6×6 k-mesh): from 3 s (1 step) to 46 s (9 steps) on 4 vCPUs (AMD EPYC), summing to 2.7 min."]}}